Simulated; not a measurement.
{"formula": "HoMn4Al8", "space_group": "I4/mmm", "property": "magnetic ground state among collinear orders", "method": {"name": "r²SCAN", "program": "our DFT code", "known_error": "On metals of V to Ni other than oxides and halides in our tests, it told rightly whether a magnet has a net moment or is an antiferromagnet in 82 of 96, made strong magnets' net moments 14% too large on average, and gave moments to 13 of 22 that have no magnetic order. Its competing phases and elements may have used one too. Put on one zero, their energies agreed within 0.13 meV per atom in nine of ten, but about one magnetic run in fifty ended in another state."}, "notes": ["The moments are spins alone, and a site's is that within a sphere whose radius is about 0.4 of its atom's shortest bond.", "Ho is calculated as trivalent, with its 4f electrons held in the core, so their moment and levels are left out. Its PAW file is pslibrary's, regenerated with an added f projector that was set by agreement with VASP.", "r²SCAN can give a metal moments that are too large, or that the real one lacks, and can choose the wrong order."], "caution": "Some of these results are doubtful; see the notes after them.", "values": {"magnetic_order_without_4f_moments": "antiferromagnetic", "kind_of_order_is_decided_in_this_method": true, "net_moment_without_4f_moments_μB_per_formula_unit": 0.0, "site_moments_without_4f_moments_μB": {"Mn": [2.72, -2.72]}, "list_of_orders": [{"order": "parallel spins", "energy_meV_per_magnetic_atom": 0}, {"order": "the ground state's order (spins opposed in all of the Mn–Mn pairs at 2.60 Å and all at 4.40 Å)", "energy_meV_per_magnetic_atom": 0.6}, {"order": "spins opposed in half of the Mn–Mn pairs at 2.60 Å and half at 4.40 Å", "energy_meV_per_magnetic_atom": 14.9}, {"order": "spins opposed in none of the Mn–Mn pairs at 2.60 Å and 1/4 at 4.40 Å", "energy_meV_per_magnetic_atom": 35}]}, "structure": {"cell": {"a": 8.874, "c": 5.08}, "sites": [["Ho", "2a", 0, 0, 0], ["Mn", "8f", 0.25, 0.25, 0.25], ["Al", "8i", 0.3417, 0, 0], ["Al", "8j", 0.2793, 0.5, 0]], "relaxed_in": "r²SCAN", "starting_structure": "a calculated one from the Materials Project"}, "ground_state": {"method": "r²SCAN", "program": "our DFT code", "energy_above_hull_meV_per_atom": 0}, "notes_on_the_results": {"notes": ["By their coarse meshes of k-points, the list's energies can be several meV off.", "Spins are opposed in all of the Mn–Mn pairs at 2.54 Å. The spins form alternating (111) layers, 2.0 Å apart.", "This is the lowest state found from 12 collinear starts. The list's distances and energies, per Mn, are from rougher runs with fewer k-points, on the structure relaxed from parallel spins. With the two compared states relaxed and with the full k-points, this state lies 25 meV per Mn below parallel spins. The list leaves out further states, from +55 up.", "By our own fit to the orders' energies, the couplings compete. So a non-collinear order, which this search leaves out, may be lower.", "This order ends lower than in the list, after a relaxation that strains the crystal by up to 2.3% and shifts atoms by up to 0.04 Å."]}}